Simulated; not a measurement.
{"formula": "PbZrO3", "space_group": "Pbam", "property": "thermal expansion", "method": {"name": "the quasi-harmonic approximation to first order (Grüneisen's relation), by finite displacements in r²SCAN", "program": "The DFT code for the forces and stresses, with our own scripts for the phonons and their sums", "known_error": "In our test of r²SCAN on 31 insulators without moments, mostly simple and all bonded in three dimensions, the mean coefficient near 300 K was typically 9% from the measured one, and nine in ten were within 20%, while the seven whose axes were compared, all uniaxial, were typically 1 × 10⁻⁶/K off along an axis and 4 at worst, which a crystal that expands more may exceed."}, "notes": ["The phonons are frozen waves at 4 special wavevectors, in supercells of up to 80 atoms, with the crystal pulled and pushed by up to 0.8%.", "The modes and the stiffness are kept as at 0 K, so above 300 K a real crystal's coefficient usually rises further than these do.", "The full quasi-harmonic approximation, which lets the crystal soften as it swells, tends to overshoot in insulators. Here the full approximation takes each frequency as a straight line in the strain. In our test on seven cubic crystals, a fifth to a third of its rise over the first-order value came from that simplification.", "The listed modes are at the volume of 0 K, and their Grüneisen parameters are for pressure from all sides. A single mode's is less sure than a group's, above all at a low frequency.", "Left out are defects, melting and other changes of phase, and any anharmonicity beyond the modes' shift with strain.", "A mean coefficient is over the directions, and at one temperature unless a range is named. The bulk moduli are Reuss's bound. Those at 0 and 300 K are the static lattice's at those temperatures' volumes, so they have only the softening that comes from swelling. The modes are grouped by frequency, and their Grüneisen parameters are weighted by heat capacity. Those, the thermal pressures and any compliances are at the volume of 0 K with zero-point motion, and the mean coefficient is the thermal pressure over three times the modulus there.", "Wavevectors q are in the reciprocal axes of the conventional cell.", "The vibrations are calculated without spin–orbit coupling, which can shift them with such heavy atoms.", "The remaining notes are on the crystal's structure and ground state.", "The gap in r²SCAN is typically 20 to 30% too narrow, by our tests.", "With spin–orbit coupling a gap in r²SCAN is usually too narrow, so it needn't be nearer the real one than the gap without."], "caution": "Some of these results are doubtful; see the notes after them.", "values": {"mean_linear_expansion_at_300_K_1e-6_per_K": 6.4, "expansion_by_axis_at_300_K_1e-6_per_K": {"a": 2.1, "b": 0.4, "c": 16.6}, "thermal_pressure_by_axis_at_300_K_MPa_per_K": {"a": 1.4, "b": 1.8, "c": 4.0}, "compliances_at_0_K_per_TPa": {"S11": 6.9, "S22": 5.07, "S33": 5.35, "S12": -1.64, "S13": -1.21, "S23": -1.64}, "mean_linear_expansion_by_temperature_1e-6_per_K": {"100 K": 4.1, "200 K": 5.5, "300 K": 6.4, "400 K": 6.8, "500 K": 7.1, "700 K": 7.3, "1000 K": 7.5, "1300 K": null}, "mean_linear_expansion_from_300_to_1000_K_1e-6_per_K": 7.2, "fully_quasi_harmonic_expansion_at_300_K_1e-6_per_K": 6.8, "mean_gruneisen_parameter_at_300_K": 0.95, "mean_frequency_by_third_of_the_modes_cm-1": {"lowest": 88, "middle": 240, "highest": 490}, "gruneisen_parameter_by_third_of_the_modes": {"lowest": 1.4, "middle": 0.5, "highest": 0.9}, "part_of_mean_expansion_by_third_of_the_modes_1e-6_per_K": {"lowest": 3.6, "middle": 1.2, "highest": 1.6}, "thermal_pressure_at_300_K_MPa_per_K": 2.3, "zero_point_swelling_percent_of_volume": 0.41, "volume_at_300_K_Å3_per_atom": 14.5, "density_at_300_K_g_per_cm3": 7.94, "static_bulk_modulus_GPa": 123, "bulk_modulus_at_0_K_GPa": 120, "bulk_modulus_at_300_K_GPa": 118, "heat_capacity_at_constant_pressure_at_300_K_J_per_K_mol_atoms": 21.1, "specific_heat_at_300_K_J_per_g_K": 0.304, "calculated_wavevectors": [{"at": "q = (0, 1/2, 0)", "percent_of_zone": 25.0, "modes_as_cm-1_and_gruneisen_parameter": [[31, 2.8], [31, 2.8], [37, 1.3], [37, 1.3], [42, 5.4], [42, 5.4], [43, 4.2], [43, 4.2], [53, -0.8], [53, -0.8], [57, 2.8], [57, 2.8], [60, 1.5], [60, 1.5], [61, 2.6], [61, 2.6], [65, 2.5], [65, 2.5], [72, -0.3], [72, -0.3], [73, 0.8], [73, 0.8], [80, 0.1], [80, 0.1], [84, 2.3], [84, 2.3], [100, -3.8], [100, -3.8], [124, 0.5], [124, 0.5], [130, -0.2], [130, -0.2], [133, 0.3], [133, 0.3], [135, 0.5], [135, 0.5], [146, 0.0], [146, 0.0], [156, 0.7], [156, 0.7], [165, -1.4], [165, -1.4], [179, 1.09], [179, 1.09], [189, 1.03], [189, 1.03], [194, -0.58], [194, -0.58], [205, 0.65], [205, 0.65], [219, 0.12], [219, 0.12], [219, 2.05], [219, 2.05], [228, -0.29], [228, -0.29], [234, 0.17], [234, 0.17], [239, 1.67], [239, 1.67], [240, 0.42], [240, 0.42], [249, -0.46], [249, -0.46], [263, 0.42], [263, 0.42], [268, -0.91], [268, -0.91], [273, 1.16], [273, 1.16], [279, 0.72], [279, 0.72], [280, 0.37], [280, 0.37], [289, 0.77], [289, 0.77], [294, 0.8], [294, 0.8], [301, 0.38], [301, 0.38], [313, -0.47], [313, -0.47], [320, 0.38], [320, 0.38], [329, -0.58], [329, -0.58], [330, -0.16], [330, -0.16], [388, 0.55], [388, 0.55], [392, 1.27], [392, 1.27], [411, 0.75], [411, 0.75], [434, 0.52], [434, 0.52], [452, 2.37], [452, 2.37], [468, 1.52], [468, 1.52], [480, 1.5], [480, 1.5], [496, 1.5], [496, 1.5], [501, 2.0], [501, 2.0], [516, 1.87], [516, 1.87], [529, 1.66], [529, 1.66], [544, 1.28], [544, 1.28], [675, 1.31], [675, 1.31], [696, 1.07], [696, 1.07], [742, 0.74], [742, 0.74], [767, 0.88], [767, 0.88]]}, {"at": "q = (0, 1/2, 1/2)", "percent_of_zone": 25.0, "modes_as_cm-1_and_gruneisen_parameter": [[32, 7.6], [32, 7.6], [36, 4.8], [36, 4.8], [46, 3.7], [46, 3.7], [49, -0.4], [49, -0.4], [54, 1.3], [54, 1.3], [55, 1.4], [55, 1.4], [61, 1.3], [61, 1.3], [61, 2.3], [61, 2.3], [68, 0.9], [68, 0.9], [70, 0.8], [70, 0.8], [74, 1.8], [74, 1.8], [76, 0.2], [76, 0.2], [92, 0.2], [92, 0.2], [99, -2.6], [99, -2.6], [125, 1.1], [125, 1.1], [134, 0.8], [134, 0.8], [141, -0.8], [141, -0.8], [148, 0.7], [148, 0.7], [151, 0.7], [151, 0.7], [175, 0.15], [175, 0.15], [183, 1.3], [183, 1.3], [183, -2.06], [183, -2.06], [196, 0.79], [196, 0.79], [203, 1.77], [203, 1.77], [210, 0.15], [210, 0.15], [214, 0.92], [214, 0.92], [222, -0.44], [222, -0.44], [223, 0.36], [223, 0.36], [227, 0.09], [227, 0.09], [232, 0.31], [232, 0.31], [242, -0.05], [242, -0.05], [243, 0.89], [243, 0.89], [253, 0.79], [253, 0.79], [256, 0.82], [256, 0.82], [262, -0.71], [262, -0.71], [273, 0.6], [273, 0.6], [281, 0.62], [281, 0.62], [282, 0.88], [282, 0.88], [282, 0.41], [282, 0.41], [299, -0.53], [299, -0.53], [316, 0.23], [316, 0.23], [320, -0.52], [320, -0.52], [322, 0.68], [322, 0.68], [332, 0.09], [332, 0.09], [388, 1.09], [388, 1.09], [396, 0.71], [396, 0.71], [414, 0.77], [414, 0.77], [420, 0.52], [420, 0.52], [464, 2.13], [464, 2.13], [471, 1.92], [471, 1.92], [490, 1.64], [490, 1.64], [508, 1.69], [508, 1.69], [512, 1.62], [512, 1.62], [517, 1.62], [517, 1.62], [525, 1.48], [525, 1.48], [541, 1.47], [541, 1.47], [677, 0.89], [677, 0.89], [689, 1.31], [689, 1.31], [753, 0.8], [753, 0.8], [758, 0.91], [758, 0.91]]}, {"at": "q = (1/2, 1/2, 0)", "percent_of_zone": 25.0, "modes_as_cm-1_and_gruneisen_parameter": [[35, 3.2], [35, 3.2], [40, 5.5], [40, 5.5], [45, 5.5], [45, 5.5], [47, 1.1], [47, 1.1], [51, 2.1], [51, 2.1], [57, 2.7], [57, 2.7], [58, 2.0], [58, 2.0], [61, 3.1], [61, 3.1], [64, -1.0], [64, -1.0], [72, 0.5], [72, 0.5], [82, 0.7], [82, 0.7], [86, 1.1], [86, 1.1], [111, 0.5], [111, 0.5], [118, -1.7], [118, -1.7], [120, 0.4], [120, 0.4], [133, 0.3], [133, 0.3], [142, 1.2], [142, 1.2], [144, 0.6], [144, 0.6], [155, 1.5], [155, 1.5], [165, 0.1], [165, 0.1], [170, -0.28], [170, -0.28], [171, -0.49], [171, -0.49], [191, 1.04], [191, 1.04], [191, -0.13], [191, -0.13], [202, 1.12], [202, 1.12], [209, 1.7], [209, 1.7], [218, -0.42], [218, -0.42], [219, 0.8], [219, 0.8], [228, 0.77], [228, 0.77], [241, 0.37], [241, 0.37], [249, 1.31], [249, 1.31], [251, 0.5], [251, 0.5], [252, 1.35], [252, 1.35], [260, 1.1], [260, 1.1], [283, 0.62], [283, 0.62], [283, 0.73], [283, 0.73], [286, 0.86], [286, 0.86], [291, 0.01], [291, 0.01], [302, -0.14], [302, -0.14], [306, 0.07], [306, 0.07], [308, -0.53], [308, -0.53], [309, 0.46], [309, 0.46], [312, -0.17], [312, -0.17], [333, 0.25], [333, 0.25], [411, 0.25], [411, 0.25], [412, 0.56], [412, 0.56], [428, 0.34], [428, 0.34], [444, 0.85], [444, 0.85], [444, 2.48], [444, 2.48], [473, 1.66], [473, 1.66], [476, 1.54], [476, 1.54], [489, 1.47], [489, 1.47], [498, 1.79], [498, 1.79], [515, 1.49], [515, 1.49], [515, 1.94], [515, 1.94], [543, 1.36], [543, 1.36], [656, 1.55], [656, 1.55], [727, 1.16], [727, 1.16], [731, 0.56], [731, 0.56], [753, 0.77], [753, 0.77]]}, {"at": "q = (1/2, 1/2, 1/2)", "percent_of_zone": 25.0, "modes_as_cm-1_and_gruneisen_parameter": [[35, 6.9], [35, 6.9], [41, 4.2], [41, 4.2], [41, 7.0], [41, 7.0], [44, 2.9], [44, 2.9], [52, 2.6], [52, 2.6], [57, 0.9], [57, 0.9], [58, 2.8], [58, 2.8], [63, 2.8], [63, 2.8], [67, -0.6], [67, -0.6], [68, 0.2], [68, 0.2], [71, -0.1], [71, -0.1], [77, 0.1], [77, 0.1], [130, -3.1], [130, -3.1], [135, 1.0], [135, 1.0], [135, 0.0], [135, 0.0], [142, 1.0], [142, 1.0], [148, 1.0], [148, 1.0], [160, 0.0], [160, 0.0], [161, 0.8], [161, 0.8], [162, 1.0], [162, 1.0], [179, 0.38], [179, 0.38], [180, 0.78], [180, 0.78], [180, 0.13], [180, 0.13], [195, 1.23], [195, 1.23], [202, -0.06], [202, -0.06], [213, 0.79], [213, 0.79], [215, 0.39], [215, 0.39], [217, 2.23], [217, 2.23], [240, 0.74], [240, 0.74], [242, 0.44], [242, 0.44], [244, 0.99], [244, 0.99], [244, 0.34], [244, 0.34], [264, -0.12], [264, -0.12], [266, 0.4], [266, 0.4], [267, 0.87], [267, 0.87], [271, 0.89], [271, 0.89], [289, 0.03], [289, 0.03], [291, 0.68], [291, 0.68], [292, 0.32], [292, 0.32], [302, 0.28], [302, 0.28], [308, 0.18], [308, 0.18], [314, -0.21], [314, -0.21], [318, 0.37], [318, 0.37], [320, -0.16], [320, -0.16], [409, 0.85], [409, 0.85], [415, 0.94], [415, 0.94], [417, 0.48], [417, 0.48], [418, 0.24], [418, 0.24], [457, 2.26], [457, 2.26], [466, 2.0], [466, 2.0], [491, 1.86], [491, 1.86], [506, 1.52], [506, 1.52], [508, 1.53], [508, 1.53], [519, 1.59], [519, 1.59], [521, 1.23], [521, 1.23], [531, 1.58], [531, 1.58], [693, 1.19], [693, 1.19], [703, 1.37], [703, 1.37], [742, 0.61], [742, 0.61], [745, 0.77], [745, 0.77]]}]}, "measured": ["Measured: bulk modulus 154 GPa (orthorhombic (I), Birch-Murnaghan fit with K' fixed at 4, high-pressure X-ray diffraction).", "Measured: bulk modulus 154 GPa (orthorhombic (I), K0' fixed at 4, Birch-Murnaghan fit, X-ray diffraction).", "Measured: bulk modulus 102 GPa.", "Measured: density 8.3 g/cm³.", "Measured: volume 14.27 Å³/atom (100 K, diffraction).", "Measured: volume 14.25 Å³/atom (300 K, diffraction)."], "structure": {"cell": {"a": 5.917, "b": 11.825, "c": 8.221}, "sites": [["Pb", "4g", 0.2027, 0.1302, 0], ["Pb", "4h", 0.1936, 0.1243, 0.5], ["Zr", "8i", 0.2397, 0.3762, 0.2504], ["O", "4e", 0, 0, 0.2964], ["O", "4f", 0, 0.5, 0.269], ["O", "4g", 0.1987, 0.9031, 0], ["O", "4h", 0.2233, 0.8444, 0.5], ["O", "8i", 0.0328, 0.2383, 0.2205]], "relaxed_in": "r²SCAN", "starting_structure": "a measured one from the Crystallography Open Database"}, "ground_state": {"method": "r²SCAN", "program": "dft", "energy_above_hull_meV_per_atom": 34, "magnetic_order": "none"}, "notes_on_the_results": {"notes": ["As a check, a set that samples the zone more coarsely (2 special wavevectors, in supercells of up to 80 atoms) gives a mean coefficient of 6.2 × 10⁻⁶/K and a mean Grüneisen parameter of 0.92. Along an axis the two sets' coefficients differ by up to 0.3 × 10⁻⁶/K. Both sets were chosen from the lattice alone, since none of the learned potentials could guide the choice.", "By 1300 K its length along an axis has changed by over 1.7%, beyond which this first-order theory isn't trusted. At face value, and if the crystal stays solid, its mean coefficient is 7.5 × 10⁻⁶/K at 1300 K, which isn't counted as a result.", "In the coarser set of wavevectors, the Grüneisen parameters of the groups of modes differ by up to 0.04, and their mean frequencies by up to 2%.", "Modes with a negative Grüneisen parameter cancel 12% of what the rest adds to the mean coefficient. In the coarser set that share is 13%.", "In DFT the crystal has no imaginary mode at the wavevectors that were calculated for these numbers, at the volume that it has at rest. But in the learned potentials PET-OMAD, PET-MAD and PET-OMat, which relax the structure in place of DFT, the crystal has imaginary modes of 27i and 47i cm⁻¹ at rest or under a slight strain in PET-OMAD and PET-MAD, and has modes that are very soft or change very steeply with strain in PET-OMat. None of the distortions that DFT tried, frozen in with nothing relaxed, lowers its energy noticeably. If it has a very soft mode after all, so few wavevectors miss what that adds.", "In its harmonic spectrum, by frozen waves, a mode at Γ or on the zone's boundary is too soft, beside the calculation's noise, to be sure of its frequency or that it's real.", "The remaining notes are on the crystal's structure and ground state.", "The ground state's band edges weren't searched for again with spin–orbit coupling, so its gap with that may be too wide."]}, "run_times": {"this_property": ["The learned potential PET-OMAD, relaxation, and quasi-harmonic phonons in supercells (40-atom unit cell): 4.1 min on 16 vCPUs (Intel Xeon).", "The learned potential PET-MAD, relaxation, and quasi-harmonic phonons in supercells (40-atom unit cell): 6.0 min on 16 vCPUs (Intel Xeon).", "The learned potential PET-OMat, relaxation, and quasi-harmonic phonons in supercells (40-atom unit cell): 5.4 min on 16 vCPUs (AMD EPYC).", "The learned potential PET-MAD, search for soft phonons and shears in small supercells, with nothing relaxed (40-atom unit cell, 8 irreducible q-points): 2.5 min on 4 vCPUs (AMD EPYC).", "The learned potential PET-OMat, search for soft phonons and shears in small supercells, with nothing relaxed (40-atom unit cell, 8 irreducible q-points): 1.7 min on 4 vCPUs (AMD EPYC).", "r²SCAN single point, 438 runs: from 12 s (40 atoms, 54 k-points) to 90 s (80 atoms, 18 k-points) on 16 vCPUs (AMD EPYC), summing to 5.8 h.", "Together these used 97 vCPU-hours."]}}